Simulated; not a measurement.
{"formula": "LiCaGdS3", "space_group": "C2/m", "property": "Mössbauer parameters", "of": {"nucleus": "155Gd"}, "method": {"name": "r²SCAN", "program": "dft", "known_error": "In our tests its isomer shifts missed 17 measured ones by 0.02 mm/s on average, of a range of 0.7."}, "notes": ["The parameters are for atoms at rest. Velocities are for the γ ray of 86.5 keV. The coupling is eQVzz, for the ground level's tabulated quadrupole moment Q of +1270 mb (Stone, IAEA, INDC(NDS)-0833, 2021).", "The isomer shift is against a source in SmPd₃, from the density at the nucleus by a straight line that is fitted to the measured shifts of 17 sites. Thirteen of those sites are in closely related silicides, and none is in an oxide. In our tests on three metals, Vzz was 0.4 to 1.6 times the measured one.", "Spin–orbit coupling is left out, which can move the gradients at and beside Gd. In our tests it moved some heavy elements' by next to nothing, and Bi's in Bi₂Se₃ by over half.", "The gradients are those of the magnetic state, whose order, uneven filling of the orbitals or slight distortion can give a site a gradient or an asymmetry that the structure's symmetry forbids.", "The remaining notes are on the crystal's structure and ground state.", "The gap in r²SCAN is typically 20 to 30% too narrow, by our tests.", "r²SCAN can choose the wrong magnetic order, or give one to a crystal that really has none."], "structure": {"cell": {"a": 16.925, "b": 3.893, "c": 8.114, "beta": 104.29}, "sites": [["Li", "4i", -0.0017, 0, 0.6998], ["Ca", "4i", 0.3701, 0, 0.9355], ["Gd", "4i", 0.3338, 0, 0.4044], ["S", "2a", 0, 0, 0], ["S", "2d", 0, 0.5, 0.5], ["S", "4i", 0.166, 0, 0.3505], ["S", "4i", 0.1761, 0, 0.8325]], "relaxed_in": "r²SCAN", "starting_structure": "a calculated one from the Open Quantum Materials Database"}, "values": {"sites": {"Gd": {"isomer_shift_mm_per_s": 0.48, "quadrupole_coupling_mm_per_s": 0.3, "Vzz_1e21_V_per_m2": 0.69, "asymmetry": 0.38, "Vzz_axis": "at 61° to its shortest bond (to S)"}}}, "ground_state": {"method": "r²SCAN", "program": "dft", "energy_above_hull_meV_per_atom": 40, "magnetic_order": "antiferromagnetic"}, "notes_on_the_results": {"notes": ["No hyperfine field is given, since in our tests at Eu and Gd its contact part was 3 to 8 times the whole measured field."]}, "run_times": {"this_property": ["r²SCAN single point with electric field gradients (12 atoms, 160 k-points, spin-polarised): 42 s on 16 vCPUs (Intel Xeon)."]}}